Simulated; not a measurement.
{"formula": "Mg2Ir5SiB2", "space_group": "P4/mbm", "property": "plasma frequency and Fermi velocity", "method": {"name": "r²SCAN", "program": "The DFT code and BoltzTraP2 26.3.1", "known_error": "In our tests on 28 metals, its plasma frequencies missed the measured ones by 13% in the median and were mostly too high, most of all in the magnets Fe and FeSn, at 1.7 and 2.6 times the measured."}, "notes": ["BoltzTraP2 interpolated the bands from 576 irreducible k-points. The sums over the Fermi surface are at 300 K, without spin–orbit coupling. The plasma frequency is Drude's, unscreened. All electrons are taken to have one mean free path λ, which isn't calculated. Correlations that make electrons heavier are left out."], "structure": {"cell": {"a": 9.336, "c": 2.893}, "sites": [["Mg", "4g", 0.1749, 0.6749, 0], ["Ir", "2c", 0, 0.5, 0.5], ["Ir", "8j", 0.0723, 0.2092, 0.5], ["Si", "2a", 0, 0, 0], ["B", "4g", 0.3741, 0.8741, 0]], "relaxed_in": "r²SCAN", "starting_structure": "a measured one from the Crystallography Open Database"}, "values": {"plasma_frequency_eV": 3.92, "rms_fermi_velocity_1e5_m_per_s": 7.84, "resistivity_times_mean_free_path_1e-16_ohm_m2": 26.7, "lowest_plasma_frequency_eV": 3.2, "highest_plasma_frequency_eV": 5.05, "resistivity_times_mean_free_path_along_best_axis_1e-16_ohm_m2": 16.7, "resistivity_times_mean_free_path_along_worst_axis_1e-16_ohm_m2": 38.1}, "ground_state": {"method": "r²SCAN", "program": "dft", "energy_above_hull_meV_per_atom": 0, "magnetic_order": "none"}, "notes_on_the_results": {"notes": ["The plasma frequency is 3.20 eV in the ab plane and 5.05 along c, with a root mean square of 3.92. On their own k-mesh, these sums have 0.12 states per eV and atom at the Fermi level.", "The resistivity times λ is 38.1 × 10⁻¹⁶ Ω m² in the ab plane and 16.7 along c, with a harmonic mean of 26.7."]}, "run_times": {"this_property": ["r²SCAN single point with band energies, 7 runs (20 atoms, 162 k-points): from 12 s (bands at 45 k-points) to 38 s (bands at 576 k-points) on 16 vCPUs (AMD EPYC), summing to 2.9 min.", "BoltzTraP2, band interpolation and Boltzmann transport, 4 runs (20 atoms, 6 bands): from 3 s (45 irreducible k-points) to 9 s (230 irreducible k-points) on 4 vCPUs (AMD EPYC), summing to 23 s.", "Together these used 47 vCPU-minutes."]}}